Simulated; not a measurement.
{"formula": "BaY2GeN4", "space_group": "Cmcm", "property": "orbital make-up of the electronic states", "method": {"name": "r²SCAN, with Löwdin's projections of the states", "program": "our DFT code", "known_error": "In our tests on 61 crystals, our DFT code and VASP agreed within 0.05 eV on a centre and 1 point on a share nine times in ten, but another choice of orbitals often changes a share by 10 to 60% of itself, and typically moves a centre by 0.1 eV, or by 0.3 for an early metal's d and 0.7 for a metal's p."}, "notes": ["Our DFT code projects the states on free atoms' orbitals, made orthogonal by Löwdin's method, and our own script averages over energy, so counts and shares are approximate.", "A shell's centre is the mean energy of the middle 80% of its filled states, over all its element's atoms, and its marks are the means around their 10% and 90% points. Its count includes its share of the bonds, so a formally empty shell has one too.", "What a shell has below the lowest energy that is counted, as in the 2s bands of N, O and F, is left out, so its count can be short.", "Energies are from the valence-band top, and states are counted down to −12 eV, or −17 for Ba 5p and Ge 4s. A shell may have gaps between its marks, so its centre is a mean and needn't be a level. Weight in a distant band can pull a mark far out, and the centre too.", "The shares of the highest filled and the lowest empty state are means over any states that are degenerate with them. Those within 0.3 eV can differ, since a flatter band nearby can outweigh that state.", "The rest of the states lies in shells that aren't named, such as most elements' outer s, or in no orbital, as between the atoms. Most metals' empty p shells aren't projected on, so their neighbours' counts and shares take in part of that weight.", "The empty d shell of Ba is projected on for the shares, and not for the counts.", "The d shells of Ba and Y are wide enough to take in part of the neighbours' states, so their weight in the filled states can be too high.", "These states are calculated without spin–orbit coupling, which would split Ba 5p.", "The remaining notes are on the crystal's structure and ground state.", "The gap in r²SCAN is typically 20 to 30% too narrow, by our tests."], "structure": {"cell": {"a": 3.433, "b": 12.198, "c": 11.83}, "sites": [["Ba", "4c", 0, 0.0904, 0.25], ["Y", "8f", 0, 0.3692, 0.0396], ["Ge", "4c", 0, 0.819, 0.25], ["N", "4a", 0, 0, 0], ["N", "4c", 0, 0.4054, 0.25], ["N", "8f", 0, 0.2576, 0.6176]], "relaxed_in": "r²SCAN", "starting_structure": "a calculated one from the Alexandria database"}, "values": {"filled_shells": {"Ba 5p": {"electrons_per_atom": 5.9, "centre_eV": -12.03, "lower_mark_eV": -13.4, "upper_mark_eV": -10.8}, "Y 4d": {"electrons_per_atom": 1.5, "centre_eV": -1.94, "lower_mark_eV": -6.2, "upper_mark_eV": -0.6}, "Ge 4s": {"electrons_per_atom": 1.0, "centre_eV": -10.43, "lower_mark_eV": -15.8, "upper_mark_eV": -5.9}, "Ge 4p": {"electrons_per_atom": 1.2, "centre_eV": -3.82, "lower_mark_eV": -5.6, "upper_mark_eV": -2.6}, "N 2p": {"electrons_per_atom": 4.3, "centre_eV": -1.77, "lower_mark_eV": -4.4, "upper_mark_eV": -0.4}}, "shares_within_0.3_eV_of_the_valence_band_top_percent": {"N 2p": 87, "Y 4d": 7, "Ba 5d": 2, "the rest": 4}, "shares_within_0.3_eV_of_the_conduction_band_bottom_percent": {"Ba 5d": 44, "Ge 4p": 15, "Y 4d": 15, "N 2p": 10, "Ge 4s": 8, "the rest": 8}, "shares_of_the_highest_filled_state_percent": {"N 2p": 91, "Y 4d": 5, "Ba 5d": 1, "the rest": 3}, "shares_of_the_lowest_empty_state_percent": {"Ba 5d": 46, "Y 4d": 17, "Ge 4p": 14, "Ge 4s": 9, "N 2p": 8, "the rest": 7}}, "ground_state": {"method": "r²SCAN", "program": "our DFT code", "energy_above_hull_meV_per_atom": 64, "magnetic_order": "none"}, "notes_on_the_results": {"notes": ["The highest energy at which Ba 5p holds most of the states is −11.37 eV, with no empty range between that and the next filled states."]}, "run_times": {"this_property": ["Our DFT code, r²SCAN single point with density of states, 2 runs (16 atoms, 192 k-points, 1,445-point k-mesh for the density of states): 36 to 38 s each on 16 vCPUs (AMD EPYC).", "Of these, the runs added for the analysis of the shells (methods run: r²SCAN) used 9.6 vCPU-minutes.", "Of these, the runs added for the analysis of the band edges (methods run: r²SCAN) used 10 vCPU-minutes.", "A calculation may also rest on runs that weren't added for it."]}}